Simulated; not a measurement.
{"formula": "SnTe2", "space_group": "I4/mmm", "property": "electric field gradients and quadrupole couplings", "method": {"name": "r²SCAN+rVV10", "program": "dft", "known_error": "In our tests on 74 crystals, 83 quadrupole couplings of various elements lay typically 10% from the measured ones, and within 25% four times in five, though small ones can be far off."}, "notes": ["The gradients are for atoms at rest. Vzz is the tensor's principal value of largest size. A site's number counts its element's sites in the structure's order.", "Spin–orbit coupling is left out, which can move the gradients at and beside Sn and Te. In our tests it moved some heavy elements' by next to nothing, and Bi's in Bi₂Se₃ by over half."], "caution": "Some of these results are doubtful; see the notes after them.", "structure": {"cell": {"a": 4.364, "c": 19.792}, "sites": [["Sn", "4e", 0, 0, 0.1633], ["Te", "4c", 0, 0.5, 0], ["Te", "4e", 0, 0, 0.3139]], "relaxed_in": "r²SCAN+rVV10", "starting_structure": "a calculated one from the Alexandria database"}, "values": {"sites": {"Sn": {"Vzz_1e21_V_per_m2": -2.53, "asymmetry": 0.0, "Vzz_axis": "along c (towards a neighbouring Te)"}, "Te1": {"Vzz_1e21_V_per_m2": -56.7, "asymmetry": 0.03}, "Te2": {"Vzz_1e21_V_per_m2": -1.98, "asymmetry": 0.0}}}, "ground_state": {"method": "r²SCAN+rVV10", "program": "dft", "energy_above_hull_meV_per_atom": 79, "magnetic_order": "none"}, "notes_on_the_results": {"notes": ["By Löwdin's projections, Sn's p orbital along the axis of Vzz holds 0.68 electrons, and the two across it 0.65 each on average. These counts move charge from anions to cations, so they compare only between sites with like neighbours, and to about 0.03 electron. In our tests an imbalance of under 0.2 electron followed the gradient poorly.", "At Te1 and Te2, a coarser mesh of k-points may change the gradient by up to a quarter, or by 0.04 × 10²¹ V/m² where it is small.", "The remaining notes are on the crystal's structure and ground state.", "Another structure of this formula, one built by analogy with a form of SnS₂, in space group P6_3mc, lies 36 meV per atom below the crystal."]}, "run_times": {"this_property": ["r²SCAN+rVV10 single point with electric field gradients (6 atoms, 2,352 k-points): 15 s on 16 vCPUs (AMD EPYC).", "r²SCAN+rVV10 single point with electric field gradients (6 atoms, 1,125 k-points): 23 s on 4 vCPUs (AMD EPYC).", "r²SCAN+rVV10 single point (6 atoms, 512 k-points): 22 s on 4 vCPUs (AMD EPYC).", "Together these used 7.0 vCPU-minutes."]}}